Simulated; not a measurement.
{"formula": "Lu3Au3Sb4", "space_group": "I-43d", "property": "band gap", "method": {"name": "HSE06, without phonons or spin–orbit coupling, but for the values that name the coupling", "program": "dft", "known_error": "In our tests on 27 semiconductors to which it gave under 1 eV, HSE06 missed the measured gap by 0.2 eV on average."}, "notes": ["HSE06's band edges were sought on its k-mesh, at points where the ground state's bands lie at or near their edges, and where its own levels pointed to a narrower gap. So a place that symmetry doesn't fix is usually taken from those bands, and is only rough.", "The change that spin–orbit coupling makes to the gap is from HSE06 made self-consistent with it.", "In our tests on 16 gaps under 4 eV, HSE06 with the coupling was 0.2 eV narrower than measured on average, and it can be 1 eV narrower in an ionic crystal.", "Coordinates of k are in the reciprocal axes of the conventional cell."], "structure": {"cell": {"a": 9.793}, "sites": [["Lu", "12a", 0.375, 0, 0.25], ["Au", "12b", 0.875, 0, 0.25], ["Sb", "16c", 0.0888, 0.0888, 0.0888]], "relaxed_in": "r²SCAN", "starting_structure": "a calculated one from the Materials Project"}, "values": {"band_gap_eV": 0.98, "gap_type": "indirect", "valence_top_at": "near k = (0.26, 0.26, 0)", "conduction_bottom_at": "Γ", "least_direct_gap_eV": 1.18, "least_direct_gap_at": "Γ", "band_gap_with_spin_orbit_eV": 0.92, "least_direct_gap_with_spin_orbit_eV": 1.05}, "ground_state": {"method": "r²SCAN", "program": "dft", "energy_above_hull_meV_per_atom": 0, "band_gap_eV": 0.79, "band_gap_with_spin_orbit_eV": 0.74, "magnetic_order": "none"}, "notes_on_the_results": {"notes": ["At their nearest, the two edges' k-points lie 0.23 Å⁻¹ apart."]}, "run_times": {"this_property": ["HSE06 single point with band energies (20 atoms, 32 k-points, bands at 2 k-points): 70 s on 32 vCPUs (AMD EPYC).", "HSE06 single point with band energies (20 atoms, 2×2×2 k-mesh, bands at 1 k-point): 16 s on 16 vCPUs (AMD EPYC).", "HSE06+SOC single point with band energies (20 atoms, 2×2×2 k-mesh, bands at 1 k-point): 95 s on 32 vCPUs (AMD EPYC).", "Together these used 92 vCPU-minutes."]}}